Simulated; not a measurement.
{"reaction": "[Cu(H₂O)₆]²⁺ + CH₃O₃S⁻ ⇌ [Cu(CH₃O₃S)(H₂O)₅]⁺ + H₂O", "what": "Binding of CH₃O₃S⁻, to give Cu(II) with 1 × methanesulfonate, at a net charge of +1", "ligand": {"name": "methanesulfonate", "as_a_neutral_molecule": "CH₄O₃S", "SMILES_without_its_movable_protons,_and_with_its_donors_numbered": "[O-:1]S(C)(=[O:2])=[O:3]"}, "about": "An equilibrium in water at 25 °C and infinite dilution, of the sort that decides what wet etches, cleans and polishes dissolve and keep in solution. A complex here has one central atom, and is given in its lowest form found, with whatever number of bound waters that has. Ions and ligands are crossed to fill series, so many of these species would really precipitate, polymerise or react further, or form too slowly to be seen, and none of that is considered.", "series": ["Binding of CH₃O₃S⁻, to give M(II) with 1 × methanesulfonate, at a net charge of +1", "Binding of L, with a charge of −1, to give Cu(II) with 1 × L, at a net charge of +1", "Binding of CH₃O₃S⁻, to give Cu(II) with n × methanesulfonate, at a net charge of +2 − n"], "method": {"solvent": "There are two models of the water, both inside a continuum. The fuller one gives each solute 12 explicit outer waters, beyond any that are bound to its centre. The other has no outer waters. The continuum has no hydrogen bonds, and hydrates small or highly charged ions too weakly, so without outer waters a reaction that neutralises charge is often too favourable by many powers of ten.", "structures": "The learned potential OrbMol-v2, with a cheap continuum and corrections from DFT, searched the number of bound waters, the donors, the protons' places, the shape and the conformation. The lowest forms were then relaxed in B3LYP-D4 by PySCF, in C-PCM water with SMD's radii, with def2-SVP on H to F, def2-TZVP on heavier atoms (less the main groups' f functions), and diffuse functions on N, chalcogens and halogens. They were ranked by their free energy in ωB97M-V, the main method, less 8 kJ/mol for each bound water, which is our estimate of its gain from outer waters. The lowest was given outer waters, as were any close second and any likely form with one or two more bound waters, which may last only among outer ones. The lowest of those was then taken, by that method and the potential's vibrations, or by DFT's own where those were in doubt. It's used in every method. The model with no outer waters uses the form from which that cluster was begun, which needn't be its own lowest. Except under its clusters, a species is described below as it is with no outer waters.", "outer_waters": "The learned potential searched about 250 arrangements of the outer waters on that form, and B3LYP-D4 relaxed the whole of the likeliest cluster in which the solute keeps its protons and ligands. Its vibrations are from one-sided differences of DFT's forces, less the potential's estimate of their anharmonic error. A solute X has the chemical potential of X(H₂O)₁₂, less that of (H₂O)₁₂ at a twelfth of the liquid's concentration. One minimum so stands for the liquid's many arrangements. Bound waters may come off as it relaxes, which leaves more than 12 outer ones, and those further ones are subtracted at water's own chemical potential. The solute's conformation isn't searched again among the waters, so it may keep an inner hydrogen bond that they would really open. A free ligand, or an ion with only water's ligands, usually has the mean of two or three independent searches. Any CCSD(T) value with outer waters is ωB97M-V's, plus what CCSD(T) changes in the reaction without them, in which each proton is for this counted as H₃O⁺ less H₂O. There is none if a species has another form among the waters.", "free_energies": "All methods share the terms for nuclear motion: a rigid rotor with B3LYP-D4's unscaled harmonic vibrations, from differences of its forces, with Grimme's free-rotor entropy for modes under about 100 cm⁻¹. Small imaginary wavenumbers, which waters' nearly free turns often give, count as real. The terms include the spin's multiplicity and the symmetry number, which for a complex and its clusters is that of its donors on the nearest ideal polyhedron, halved if it's chiral and its ligand isn't. A linear complex has the whole molecule's, if that is larger. Other forms, conformers and orbital degeneracy aren't counted. Solutes are at 1 mol/L, and water is the pure liquid.", "energies": "Final energies are single points by PySCF, in the def2-TZVPD basis with density fitting, in SMD's continuum of water at 25 °C, with SMD18's radii for Br and I and at least 2 Å for each metal. Elements past Kr have def2's scalar-relativistic core potentials, and there is no other relativity, no spin–orbit coupling and no counterpoise correction. The second continuum is C-PCM, with 1.2 times the van der Waals radii (1.32 Å for H, and at least 2.4 Å for metals) and no surface tensions. The values in a vacuum are on the same structures. There most ions with two or more negative charges don't bind their last electrons, which only the basis holds in. Open shells are unrestricted. Several fillings of the centre's open shell were tried where its levels lie close.", "water": "With outer waters, a water molecule's chemical potential is the step from (H₂O)₁₂ to (H₂O)₁₃, by the means of about 16 searches of each. Without them, it's that of one molecule in the continuum, at 55.34 mol/L.", "properties": "Charges, spins and Wiberg's bond orders are of ωB97M-V's orbitals in SMD, in intrinsic atomic orbitals that are built on the free atoms' Hartree–Fock orbitals. The frontier levels are that calculation's too, where the lowest empty one is often a diffuse state, and the dipole is about the centre of mass.", "tests": "Of 464 species that were searched again with twice the starts, 13 came out over 14 kJ/mol lower with outer waters, which is 2.5 powers of ten in a constant, and 13 as much higher. The largest fall was 25 kJ/mol. Of 925 searches of outer waters on ions that had several, 1 ended over 25 kJ/mol above their middle one, or the lower of two. Such a stray is left out, but wouldn't be noticed in a complex with a ligand, which nearly always has only one. In 189 reactions with no outer waters, ωB97M-V/def2-QZVPPD was 2.9 kJ/mol from the main method on average (4.2% of their free energies' mean size). In 189 reactions with no outer waters, ωB97M-V by Psi4 was 0.9 kJ/mol from the main method on average (1.3% of their free energies' mean size).", "runs": "The runs below include those on rival forms, whose warnings needn't apply to the forms that are used."}, "results": [{"model": "with 12 outer waters", "equation": "[Cu(H₂O)₆]²⁺ + CH₃O₃S⁻ ⇌ [Cu(CH₃O₃S)(H₂O)₅]⁺ + H₂O", "known_error": "Against 553 binding constants that were measured, or follow from measured constants, ωB97M-V's values with 12 outer waters were 2.5 powers of ten off on average (50% of their mean size), with a mean error of +1.8. The other methods' average misses were: PBE0-D3(BJ) 3.3, r²SCAN-D4 2.9, CCSD(T) 2.5 (on 131). Between like-charged cases that differ only in the ion or the ligand, the 2741 changes were off by 67% of their measured mean size, and 92% of the 1754 of a power of ten or more had the right sign. Within one oxidation state, the 2708 changes were off by 67% of their measured mean size, and 92% of the 1736 of a power of ten or more had the right sign. The check of ωB97M-V, whose marks were 2 powers of ten, 50% and 85%, was missed. For the 270 with a ligand that we class, like this one, as binding by one donor, the mean error was +0.3, with a standard deviation of 1.9. For the 137 with this case's charges, the mean error was +1.3, with a standard deviation of 2.0. For the 59 with this ion, the mean error was +2.8, with a standard deviation of 2.0. Too few have this ligand to give an error for those.", "scatter": "Independent searches of one solute's outer waters scatter by about 6 kJ/mol, which here is a standard deviation of about 1.3 in the value.", "log₁₀ K of binding": {"ωB97M-V": 2.8, "PBE0-D3(BJ)": 3.4, "r²SCAN-D4": 2.9}, "agreement": "The 3 methods agree in sign, and span 0.6, or 21% of ωB97M-V's value. They share the structures and the model of the water, whose errors aren't in that spread."}, {"model": "with no outer waters", "equation": "[Cu(H₂O)₆]²⁺ + CH₃O₃S⁻ ⇌ [Cu(CH₃O₃S)(H₂O)₅]⁺ + H₂O", "known_error": "Against 553 binding constants that were measured, or follow from measured constants, ωB97M-V's values with no outer waters were 9.3 powers of ten off on average (185% of their mean size), with a mean error of +9.3. The other methods' average misses were: PBE0-D3(BJ) 10.0, r²SCAN-D4 10.1, LC-ωPBE-D3(BJ) 10.4, CCSD(T) 9.1 (on 188). Between like-charged cases that differ only in the ion or the ligand, the 2741 changes were off by 121% of their measured mean size, and 93% of the 1754 of a power of ten or more had the right sign. Within one oxidation state, the 2708 changes were off by 120% of their measured mean size, and 93% of the 1736 of a power of ten or more had the right sign. The check of ωB97M-V, whose marks were 2 powers of ten, 50% and 85%, was missed. For the 270 with a ligand that we class, like this one, as binding by one donor, the mean error was +6.9, with a standard deviation of 5.1. For the 137 with this case's charges, the mean error was +7.7, with a standard deviation of 4.2. For the 59 with this ion, the mean error was +9.6, with a standard deviation of 5.4. Too few have this ligand to give an error for those.", "log₁₀ K of binding": {"ωB97M-V": 2.7, "PBE0-D3(BJ)": 3.1, "r²SCAN-D4": 3.5, "LC-ωPBE-D3(BJ)": 2.7}, "agreement": "The 4 methods agree in sign, and span 0.8, or 30% of ωB97M-V's value. They share the structures and the model of the water, whose errors aren't in that spread.", "in_another_continuum": {"ωB97M-V in C-PCM": 6.7}}], "free_energy's_parts_kJ_per_mol": {"ωB97M-V energy in a vacuum": -840.6, "ωB97M-V SMD solvation": 806.3, "B3LYP-D4 nuclear motion, with spin and symmetry": 18.8, "total with no outer waters": -15.5, "ωB97M-V change to the model with outer waters": -0.4, "total with 12 outer waters": -16.0}, "species": [{"species": "[Cu(H₂O)₆]²⁺", "spin": "doublet", "spins_tried": ["doublet"], "ωB97M-V_⟨S²⟩": 0.751, "coordination_number": 6, "shape": "octahedral", "bonds_to_the_centre": [{"donor": "H₂O", "B3LYP-D4_lengths_Å": [2.022, 2.025, 2.027, 2.028, 2.302, 2.309], "ωB97M-V_bond_orders": [0.18, 0.18, 0.18, 0.18, 0.07, 0.07]}], "ωB97M-V_charges_e": {"Cu": 1.49, "H₂O, on average": 0.09}, "ωB97M-V_spin_on_the_centre": 0.81, "most_positive_proton": {"on": "O", "ωB97M-V_charge_e": 0.442, "B3LYP-D4_bond_length_Å": 0.973}, "ωB97M-V_levels_eV": {"highest filled": -11.1, "lowest empty": -1.126}, "ωB97M-V_dipole_D": 3.8, "ωB97M-V_SMD_solvation_energy_kJ_per_mol": -919.8, "B3LYP-D4_zero_point_energy_kJ_per_mol": 385.2, "B3LYP-D4_symmetric_stretch_of_the_bonds_to_the_centre_cm⁻¹": 373, "symmetry_number": 24, "searched": {"relaxations by the learned potential": 264, "constitutions ranked by DFT": 8, "forms that DFT began to relax": 6}, "other_forms": [{"form": "[Cu(H₂O)₅]²⁺", "spin": "doublet", "shape": "square pyramidal", "donors": {"H₂O": 5}, "free_energy_above_it_with_no_outer_waters_kJ_per_mol": {"ωB97M-V": 5.5, "PBE0-D3(BJ)": 2.9, "r²SCAN-D4": 5.8, "LC-ωPBE-D3(BJ)": -0.2}}, {"form": "[Cu(H₂O)₄]²⁺", "spin": "doublet", "shape": "square planar", "donors": {"H₂O": 4}, "free_energy_above_it_with_no_outer_waters_kJ_per_mol": {"ωB97M-V": 33.1, "PBE0-D3(BJ)": 29.0, "r²SCAN-D4": 35.6, "LC-ωPBE-D3(BJ)": 23.6}}], "its_clusters_with_outer_waters": [{"hydrogen_bonds_given_to_the_outer_waters": 12, "hydrogen_bonds_taken_from_them": 5, "ωB97M-V_charge_on_them_e": 0.58, "B3LYP-D4_bonds_to_the_centre_Å": {"H₂O": [2.018, 2.023, 2.03, 2.035, 2.403, 2.435]}, "ωB97M-V_chemical_potential_less_that_with_no_outer_waters_kJ_per_mol": -25.5}, {"hydrogen_bonds_given_to_the_outer_waters": 12, "hydrogen_bonds_taken_from_them": 4, "ωB97M-V_charge_on_them_e": 0.6, "B3LYP-D4_bonds_to_the_centre_Å": {"H₂O": [1.963, 1.994, 2.066, 2.082, 2.33, 2.508]}, "ωB97M-V_chemical_potential_less_that_with_no_outer_waters_kJ_per_mol": -27.8}, {"hydrogen_bonds_given_to_the_outer_waters": 12, "hydrogen_bonds_taken_from_them": 4, "ωB97M-V_charge_on_them_e": 0.62, "B3LYP-D4_bonds_to_the_centre_Å": {"H₂O": [2.004, 2.019, 2.022, 2.033, 2.425, 2.428]}, "ωB97M-V_chemical_potential_less_that_with_no_outer_waters_kJ_per_mol": -25.9}]}, {"species": "CH₃O₃S⁻", "spin": "singlet", "ωB97M-V_most_negative_donor's_charge_e": -1.08, "ωB97M-V_levels_eV": {"highest filled": -9.793, "lowest empty": 1.113}, "ωB97M-V_dipole_D": 5.96, "ωB97M-V_SMD_solvation_energy_kJ_per_mol": -288.1, "B3LYP-D4_zero_point_energy_kJ_per_mol": 131.2, "symmetry_number": 3, "searched": {"relaxations by the learned potential": 132, "constitutions ranked by DFT": 1, "forms that DFT began to relax": 1}, "its_clusters_with_outer_waters": [{"hydrogen_bonds_given_to_the_outer_waters": 0, "hydrogen_bonds_taken_from_them": 5, "ωB97M-V_charge_on_them_e": -0.29, "ωB97M-V_chemical_potential_less_that_with_no_outer_waters_kJ_per_mol": 7.9}, {"hydrogen_bonds_given_to_the_outer_waters": 0, "hydrogen_bonds_taken_from_them": 7, "ωB97M-V_charge_on_them_e": -0.35, "ωB97M-V_chemical_potential_less_that_with_no_outer_waters_kJ_per_mol": 8.9}, {"hydrogen_bonds_given_to_the_outer_waters": 0, "hydrogen_bonds_taken_from_them": 5, "ωB97M-V_charge_on_them_e": -0.28, "ωB97M-V_chemical_potential_less_that_with_no_outer_waters_kJ_per_mol": 6.8}]}, {"species": "[Cu(CH₃O₃S)(H₂O)₅]⁺", "spin": "doublet", "spins_tried": ["doublet"], "ωB97M-V_⟨S²⟩": 0.751, "coordination_number": 6, "shape": "octahedral", "opposite_each_other": ["H₂O and H₂O", "H₂O and H₂O", "H₂O and sulfuryl O of CH₃O₃S"], "bonds_to_the_centre": [{"donor": "sulfuryl O of CH₃O₃S", "B3LYP-D4_lengths_Å": [2.016], "ωB97M-V_bond_orders": [0.2]}, {"donor": "H₂O", "B3LYP-D4_lengths_Å": [2.024, 2.032, 2.033, 2.321, 2.333], "ωB97M-V_bond_orders": [0.19, 0.17, 0.17, 0.07, 0.07]}], "ωB97M-V_charges_e": {"Cu": 1.46, "CH₃O₃S": -0.76, "H₂O, on average": 0.06}, "ωB97M-V_spin_on_the_centre": 0.8, "most_positive_proton": {"on": "O", "ωB97M-V_charge_e": 0.441, "B3LYP-D4_bond_length_Å": 0.973}, "ωB97M-V_levels_eV": {"highest filled": -10.704, "lowest empty": -1.06}, "ωB97M-V_dipole_D": 15.99, "ωB97M-V_SMD_solvation_energy_kJ_per_mol": -370.8, "B3LYP-D4_zero_point_energy_kJ_per_mol": 458.3, "symmetry_number": 4, "searched": {"relaxations by the learned potential": 176, "constitutions ranked by DFT": 14, "forms that DFT began to relax": 9}, "other_forms": [{"form": "[Cu(CH₃O₃S)(H₂O)₄]⁺", "spin": "doublet", "shape": "square pyramidal", "donors": {"sulfuryl O of CH₃O₃S": 1, "H₂O": 4}, "free_energy_above_it_with_no_outer_waters_kJ_per_mol": {"ωB97M-V": 4.4, "PBE0-D3(BJ)": 0.1, "r²SCAN-D4": 2.6, "LC-ωPBE-D3(BJ)": -3.6}}, {"form": "[Cu(CH₃O₃S)(H₂O)₃]⁺", "spin": "doublet", "shape": "square planar", "donors": {"sulfuryl O of CH₃O₃S": 1, "H₂O": 3}, "free_energy_above_it_with_no_outer_waters_kJ_per_mol": {"ωB97M-V": 22.0, "PBE0-D3(BJ)": 14.9, "r²SCAN-D4": 20.0, "LC-ωPBE-D3(BJ)": 9.7}}], "B3LYP-D4_harmonic_wavenumbers_cm⁻¹": "73i 36i 33 43 68 76 90 100 106 125 140 143 157 168 173 189 206 220 231 267 277 299 340 347 373 390 391 392 412 493 495 514 517 550 625 638 646 667 769 872 972 974 1003 1091 1174 1340 1400 1401 1568 1574 1583 1585 1593 3059 3178 3184 3397 3630 3730 3735 3762 3772 3806 3808 3814 3840", "B3LYP-D4_atoms_Å": "Cu 0.000 0.000 0.000; O -0.347 -3.603 0.410; S 0.097 -2.737 1.501; C -0.532 -3.384 3.017; O -0.507 -1.369 1.390; O 1.558 -2.643 1.612; H -0.213 -2.725 3.834; H -1.627 -3.424 2.948; H -0.115 -4.392 3.144; O 1.977 -0.280 0.334; O -1.974 0.269 -0.406; O -0.224 1.629 1.638; O -0.012 -1.633 -1.665; O 0.459 1.421 -1.378; H -0.154 1.259 2.532; H 1.398 1.673 -1.384; H 0.840 -1.720 -2.119; H -2.160 0.331 -1.358; H 2.355 0.425 0.887; H -2.318 1.092 -0.019; H -0.033 2.251 -1.254; H -0.148 -2.492 -1.218; H 0.438 2.338 1.611; H 2.080 -1.117 0.850", "its_clusters_with_outer_waters": [{"hydrogen_bonds_given_to_the_outer_waters": 9, "hydrogen_bonds_taken_from_them": 5, "ωB97M-V_charge_on_them_e": 0.38, "B3LYP-D4_bonds_to_the_centre_Å": {"sulfuryl O of CH₃O₃S": [2.049], "H₂O": [1.999, 2.003, 2.009, 2.365, 2.479]}, "ωB97M-V_chemical_potential_less_that_with_no_outer_waters_kJ_per_mol": -28.0}], "the_first_cluster's_B3LYP-D4_atoms_Å": "Cu 0.000 0.000 0.000; O 0.066 -4.236 0.713; S 0.082 -2.962 1.429; C -0.939 -3.129 2.859; O -0.527 -1.884 0.609; O 1.430 -2.580 1.891; H -0.962 -2.162 3.377; H -1.946 -3.413 2.528; H -0.504 -3.907 3.500; O 1.932 -0.358 0.368; O -1.954 0.273 -0.376; O -0.199 0.833 2.205; O 0.369 -1.025 -2.226; O 0.404 1.723 -0.939; H 0.371 0.312 2.821; H 1.369 1.912 -1.113; H 1.238 -0.678 -2.528; H -2.114 0.191 -1.360; H 2.398 0.405 0.807; H -2.313 1.154 -0.091; H 0.017 2.543 -0.540; H 0.511 -1.994 -2.136; H 0.190 1.737 2.236; H 1.987 -1.123 0.981; O 2.995 2.136 -1.442; H 3.146 1.263 -1.873; H 3.295 2.037 -0.515; O 1.016 -3.706 -1.860; H 0.640 -4.045 -1.018; H 0.871 -4.400 -2.521; O 3.153 1.816 1.336; H 3.858 1.769 1.998; H 2.462 2.421 1.701; O 3.017 -0.290 -2.761; H 3.398 -0.317 -3.651; H 3.313 -1.127 -2.317; O 1.451 -0.602 3.895; H 1.590 -1.361 3.291; H 2.308 -0.150 3.925; O -2.067 -0.188 -2.993; H -2.025 0.600 -3.556; H -1.131 -0.501 -2.903; O 1.028 3.314 2.175; H 0.431 3.714 1.496; H 0.997 3.895 2.949; O -0.719 3.910 0.208; H -1.614 3.541 0.420; H -0.861 4.720 -0.304; O 3.563 -2.652 -1.507; H 3.653 -2.481 -0.557; H 2.683 -3.087 -1.601; O -2.833 0.971 2.932; H -1.861 0.889 2.768; H -3.209 0.171 2.503; O -3.647 -1.206 1.325; H -4.551 -1.100 0.994; H -3.077 -0.807 0.632; O -2.970 2.527 0.733; H -3.034 2.065 1.614; H -3.868 2.810 0.502"}], "run_times": ["a search by a learned potential (OrbMol-v2, with a cheap continuum), with single points by B3LYP-D4 in C-PCM water in PySCF, 3 runs (3 to 19 atoms): 18 to 197 s each on 8 vCPUs (AMD EPYC, Intel Xeon).", "relaxation of the likeliest forms by B3LYP-D4 in C-PCM water, in PySCF, 3 runs (18 to 21 atoms): 319 to 597 s each on 8 vCPUs (AMD EPYC, Intel Xeon).", "a search by a learned potential (OrbMol-v2, with a cheap continuum), with single points and forces by B3LYP-D4 in C-PCM water in PySCF, 2 runs (19 to 24 atoms): 230 to 622 s each on 8 vCPUs (AMD EPYC, Intel Xeon).", "relaxation of the likeliest forms by B3LYP-D4 in C-PCM water, in PySCF, 2 runs (3 to 8 atoms): 17 to 27 s each on 4 vCPUs (AMD EPYC, Intel Xeon).", "vibrations by B3LYP-D4 in C-PCM water, in PySCF, 2 runs (3 to 8 atoms): 5 to 76 s each on 4 vCPUs (AMD EPYC, Intel Xeon).", "def2-TZVPD single points in PySCF, in four functionals in SMD water, and in ωB97M-V also in C-PCM and a vacuum, 12 runs (3 to 24 atoms): 11 to 1,794 s each on 4 vCPUs (AMD EPYC, Intel Xeon).", "vibrations by B3LYP-D4 in C-PCM water, in PySCF, 8 runs (13 to 24 atoms): 98 to 1,099 s each on 16 vCPUs (AMD EPYC, Intel Xeon).", "a search of outer waters by a learned potential (OrbMol-v2, with a cheap continuum), 7 runs (44 to 60 atoms): 752 to 1,164 s each on 32 vCPUs (AMD EPYC, Intel Xeon).", "relaxation with outer waters by B3LYP-D4 in C-PCM water, in PySCF, 6 runs (44 to 55 atoms): 494 to 1,263 s each on 16 vCPUs (AMD EPYC, Intel Xeon).", "vibrations with outer waters by B3LYP-D4 in C-PCM water, in PySCF, 17 runs (44 to 60 atoms): 1,268 to 2,637 s each on 32 vCPUs (AMD EPYC, Intel Xeon).", "def2-TZVPD single points in PySCF, in three functionals in SMD water, 6 runs (44 to 55 atoms): 560 to 1,498 s each on 16 vCPUs (AMD EPYC).", "relaxation of the likeliest forms by B3LYP-D4 in C-PCM water, in PySCF (24 atoms): 1,266 s on 16 vCPUs (AMD EPYC).", "relaxation with outer waters by B3LYP-D4 in C-PCM water, in PySCF (60 atoms): 1,396 s on 32 vCPUs (Intel Xeon).", "def2-TZVPD single points in PySCF, in three functionals in SMD water (60 atoms): 1,282 s on 32 vCPUs (AMD EPYC)."]}